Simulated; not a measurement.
{"formula": "SrPmAgTe3", "space_group": "P2_1/m", "property": "relaxed structure and formation energy", "method": {"name": "r²SCAN+rVV10", "program": "our DFT code"}, "notes": ["A learned potential took the relaxation's first steps, and DFT finished it. No distortion of lower symmetry was looked for, except any that an order of spins or orbitals brings, so the crystal may be unstable against one.", "The values with spin–orbit coupling rest on a further run, with no atom moved. All the others leave it out. In our tests on six compounds, our DFT code and VASP differed by 0.01 eV per atom on average in the coupling's effect on the formation energy.", "The hull is built from a list of measured and predicted phases of these elements, in the same method. Most of those were relaxed by a learned potential and then loosely by DFT, which in a few left the potential's cell as it was.", "The density takes Pm's mass number as 145.", "A label such as Te1 counts that element's sites, in the structure's order.", "Our list of phases has no other structure of this formula, so none was compared.", "Pm is calculated as trivalent, with its 4f electrons held in the core, so their moment and levels are left out. Its PAW file is pslibrary's, regenerated with an added f projector that was set by agreement with VASP.", "Holding 4f in the core leaves false steps in formation energy from one lanthanide to the next. The energy above the hull mostly cancels these steps. A frozen 4f shell overstates the lanthanides' contraction. In our r²SCAN tests against measured cells, insulators' volumes were typically 2% too large with Pr or Nd and 1 to 2% too small with Dy to Tm, against 0.5% too large with Y, La or Lu.", "Promethium has no stable isotope, so this crystal is radioactive.", "r²SCAN+rVV10 puts Cu's and Ag's filled d levels too high, so such a compound's gap is typically 0.6 to 1.1 eV too narrow, and can close.", "With spin–orbit coupling a gap in r²SCAN+rVV10 is usually too narrow, so it needn't be nearer the real one than the gap without.", "Its values with spin–orbit coupling are our DFT code's without it, plus the changes that VASP finds in r²SCAN, since our DFT code can't add it with our PAW files that hold 4f electrons in the core."], "values": {"formation_energy_eV_per_atom": -1.433, "energy_above_hull_meV_per_atom": 0, "band_gap_eV": 0.8, "gap_is_direct": false, "least_direct_gap_eV": 0.87, "density_g_per_cm3": 6.18, "volume_Å3_per_atom": 32.39, "magnetic_order_without_4f_moments": "none", "formation_energy_with_spin_orbit_eV_per_atom": -1.421, "band_gap_with_spin_orbit_eV": 0.63, "least_direct_gap_with_spin_orbit_eV": 0.72, "dimensions_of_bonding": 3, "is_polar": false, "nearest_neighbours_Å": {"Ag–Te": 2.85, "Pm–Te": 3.1, "Sr–Te": 3.34}, "neighbours": {"Ag": "4 Te (1 at 2.85, 2 at 2.88 and 1 at 2.94 Å), 2 Ag at 2.93 Å and 2 Pm at 3.65 Å [AgTe₄ tetrahedron, angles 95 to 120°]", "Sr": "7 Te at 3.34 to 3.66 Å", "Pm": "6 Te (1 at 3.10, 4 at 3.14 and 1 at 3.19 Å) and 2 Ag at 3.65 Å [PmTe₆ octahedron, angles 86 to 98°]", "Te1": "1 Ag at 2.85 Å, 2 Pm at 3.14 Å and 3 Sr (2 at 3.37 and 1 at 3.66 Å)", "Te2": "3 Pm (2 at 3.14 and 1 at 3.19 Å) and 2 Sr at 3.34 Å", "Te3": "3 Ag (2 at 2.88 and 1 at 2.94 Å), 1 Pm at 3.10 Å and 2 Sr at 3.40 Å"}, "shortest_distances_of_other_pairs_Å": {"Ag–Sr": 3.7}, "lowest_mixture_of_other_formulas": [{"formula": "PmTe2", "space_group": "P4/nmm", "share_of_atoms": 0.5, "formation_energy_eV_per_atom": -1.478, "structure_is_by_analogy": true}, {"formula": "SrTe", "space_group": "Fm-3m", "share_of_atoms": 0.333, "formation_energy_eV_per_atom": -2.04, "structure_is_from": "the Materials Project"}, {"formula": "Ag", "share_of_atoms": 0.167}], "energy_above_that_mixture_meV_per_atom": -14}, "structure": {"cell": {"a": 9.048, "b": 4.441, "c": 9.961, "beta": 103.81}, "sites": [["Ag", "2e", 0.0819, 0.25, 0.0807], ["Sr", "2e", 0.1932, 0.25, 0.7462], ["Pm", "2e", 0.6778, 0.25, 0.668], ["Te", "2e", 0.0897, 0.25, 0.368], ["Te", "2e", 0.5687, 0.25, 0.3389], ["Te", "2e", 0.7483, 0.25, 0.9885]], "relaxed_in": "r²SCAN+rVV10", "before_relaxation": {"source": "a calculated one from the Alexandria database", "space_group": "P2_1/m", "cell": {"a": 9.121, "b": 4.474, "c": 10.071, "beta": 103.65}, "sites": [["Ag", "2e", 0.0837, 0.25, 0.0841], ["Sr", "2e", 0.1918, 0.25, 0.7473], ["Pm", "2e", 0.6775, 0.25, 0.6684], ["Te", "2e", 0.0907, 0.25, 0.3695], ["Te", "2e", 0.5693, 0.25, 0.3403], ["Te", "2e", 0.7492, 0.25, 0.9879]]}}, "notes_on_the_results": {"notes": ["Through its 4 Te, Ag shares edges with 2 Ag, 3 Sr and 2 Pm, and corners with 2 Ag (Ag–Te–Ag 101°), 3 Sr and 1 Pm. Through its 7 Te, Sr shares faces with 2 Sr, edges with 3 Ag, 2 Sr and 4 Pm, and corners with 3 Ag and 6 Pm. Through its 6 Te, Pm shares edges with 2 Ag, 4 Sr and 4 Pm, and corners with 1 Ag and 6 Sr.", "The formation energy is relative to fcc Ag, fcc Sr (ferromagnetic in r²SCAN+rVV10, unlike the real metal; the moments lower that metal by about 8 meV per Sr atom), double hcp Pm and trigonal Te.", "No moments survive from a start with parallel spins.", "The band gap is indirect, from Γ to the zone-boundary point k = (0, 0, 0.5). The least direct gap lies at a point near k = (0, 0, 0.2). Here k is in the reciprocal axes of the conventional cell.", "In VASP's r²SCAN, the gap with spin–orbit coupling is 0.66 eV, against 0.83 eV without it. Its band edges weren't searched for again with spin–orbit coupling, so its gap with that may be too wide."], "on_the_method": {"known_error": "On compounds with a large volume per atom in our tests, it missed measured formation enthalpies by 0.06 eV per atom and volumes by 1.7% on average. Its competing phases and elements may have used any of our builds. Put on one zero, their energies agreed within 0.13 meV per atom in nine of ten, but about one magnetic run in fifty ended in another state."}}, "run_times": {"relaxation_and_ground_state": ["The learned potential PET-OMat, first guess at the structure, which DFT may not use (12 atoms): 10 s on 4 vCPUs (AMD EPYC).", "Our DFT code, r²SCAN+rVV10 single point (12 atoms, 30 k-points, spin-polarised): 39 s on 4 vCPUs (Intel Xeon).", "Our DFT code, r²SCAN+rVV10 single point, 2 runs (12 atoms): 14 s (128 k-points) and 15 s (100 k-points) on 16 vCPUs (Intel Xeon).", "Our DFT code, r²SCAN+rVV10 relaxation (12 atoms, 48 k-points, 6 steps): 18 s on 16 vCPUs (Intel Xeon).", "Our DFT code, r²SCAN+rVV10 single point with band energies, 3 runs (12 atoms, 72 k-points): from 14 s (bands at 40 k-points) to 35 s (bands at 124 k-points) on 16 vCPUs (Intel Xeon), summing to 64 s."]}}